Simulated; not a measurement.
{"formula": "Mn3Cr3S8", "space_group": "R-3m", "property": "relaxed structure and formation energy", "method": {"name": "r²SCAN", "program": "dft", "known_error": "On magnetic metals in our tests, it missed measured formation enthalpies by 0.08 eV per atom and volumes by 2% on average. Its competing phases and elements may have used any of our builds. Put on one zero, their energies agreed within 0.13 meV per atom in nine of ten, but about one magnetic run in fifty ended in another state."}, "notes": ["A learned potential took the relaxation's first steps, and DFT finished it. No distortion of lower symmetry was looked for, except any that an order of spins or orbitals brings, so the crystal may be unstable against one.", "The hull is built from a list of measured and predicted phases of these elements, in the same method. Most of those were relaxed by a learned potential and then loosely by DFT, which in a few left the potential's cell as it was.", "In our tests the cohesive energies of 22 transition metals missed by 0.4 eV per atom on average, and a compound carries its elements' errors in proportion.", "The states at the Fermi level are averaged over about 0.1 eV.", "A label such as Mn1 counts that element's sites, in the structure's order.", "Our list of phases has no other structure of this formula, so none was compared.", "Without a U, r²SCAN can turn an insulating sulfide or selenide with moments into a metal, as r²SCAN did GaV₄S₈ in our tests, though most such metals had no gap in HSE06 either.", "r²SCAN can give a metal moments that are too large, or that the real one lacks, and can choose the wrong order."], "caution": "Some of these results are doubtful; see the notes after them.", "structure": {"cell": {"a": 7.158, "c": 17.543}, "sites": [["Mn", "3a", 0, 0, 0], ["Mn", "6c", 0, 0, 0.3757], ["Cr", "9d", 0.5, 0, 0.5], ["S", "6c", 0, 0, 0.2392], ["S", "18h", 0.1534, 0.8466, 0.0886]], "relaxed_in": "r²SCAN", "before_relaxation": {"source": "a calculated one from the Alexandria database", "space_group": "R-3m", "cell": {"a": 7.159, "c": 17.503}, "sites": [["Mn", "3a", 0, 0, 0], ["Mn", "6c", 0, 0, 0.3753], ["Cr", "9d", 0.5, 0, 0.5], ["S", "6c", 0, 0, 0.2393], ["S", "18h", 0.1533, 0.8467, 0.0876]]}}, "values": {"formation_energy_eV_per_atom": -1.063, "energy_above_hull_meV_per_atom": 12, "cohesive_energy_eV_per_atom": 4.19, "band_gap_eV": 0.0, "states_at_fermi_level_per_eV_per_atom": 0.24, "unenhanced_sommerfeld_coefficient_mJ_per_K2_per_mol_of_atoms": 0.56, "density_g_per_cm3": 3.69, "volume_Å3_per_atom": 18.53, "magnetic_order": "ferrimagnetic", "kind_of_order_is_decided_in_this_method": false, "net_moment_μB_per_formula_unit": 13.0, "dimensions_of_bonding": 3, "is_polar": false, "nearest_neighbours_Å": {"Mn–S": 2.37, "Cr–S": 2.41}, "neighbours": {"Mn1": "6 S at 2.46 Å [MnS₆ octahedron, angles 84 to 96°]", "Mn2": "4 S (3 at 2.37 and 1 at 2.40 Å) [MnS₄ tetrahedron]", "Cr": "6 S (4 at 2.41 and 2 at 2.43 Å) [CrS₆ octahedron, angles 84 to 96°]", "S1": "1 Mn at 2.40 Å and 3 Cr at 2.43 Å", "S2": "2 Mn at 2.37 and 2.46 Å and 2 Cr at 2.41 Å"}, "shortest_distances_of_other_pairs_Å": {"Cr–Cr": 3.58, "Mn–Cr": 3.58}, "lowest_mixture_of_other_formulas": [{"formula": "MnCr2S4", "space_group": "Fd-3m", "share_of_atoms": 0.75, "formation_energy_eV_per_atom": -1.108, "structure_is_from": "the Materials Project"}, {"formula": "MnS", "space_group": "F-43m", "share_of_atoms": 0.143, "formation_energy_eV_per_atom": -1.12, "structure_is_from": "the Materials Project"}, {"formula": "MnS2", "space_group": "P-3m1", "share_of_atoms": 0.107, "formation_energy_eV_per_atom": -0.782, "structure_is_by_analogy": true}], "energy_above_that_mixture_meV_per_atom": 12}, "notes_on_the_results": {"notes": ["Through its 6 S, Mn1 shares edges with 6 Cr, and corners with 6 Mn (Mn–S–Mn 121°). Through its 4 S, Mn2 shares corners with 3 Mn (Mn–S–Mn 121°) and 9 Cr. Through its 6 S, Cr shares edges with 2 Mn and 4 Cr, and corners with 6 Mn.", "The formation energy is relative to antiferromagnetic δ-Mn (lower in r²SCAN than its usual form), antiferromagnetic bcc Cr and orthorhombic S₈.", "The MnS in the mixture lies 45 meV per atom below its usual form, which is in space group Fm-3m (COD 9008675).", "The relaxed crystal is itself among the listed phases, one from Alexandria.", "The magnetic order is undecided, since the lowest states are too close to rank with confidence.", "The Mn ions lie on a symmetry axis and, by a rough count from the net moment, may have their d level partly filled, and no run started from a Jahn–Teller distortion that alternates from ion to ion. So r²SCAN could have missed a gap that needs such a distortion, or an order of the orbitals or charges.", "In its magnetic order, a distortion shifts atoms by up to 0.03 Å, which is averaged out in the structure that is given.", "It has no gap, as the valence and conduction bands overlap, by at least 0.62 eV."]}, "run_times": {"relaxation_and_ground_state": ["The learned potential PET-OMat, first guess at the structure, which DFT may not use (14 atoms): 10 s on 4 vCPUs (AMD EPYC).", "r²SCAN single point (14 atoms, 50 k-points, spin-polarised): 15 s on 4 vCPUs (AMD EPYC).", "r²SCAN single point, 20 runs (spin-polarised): from 5 s (14 atoms, 6×6×6 k-mesh, light settings) to 71 s (14 atoms, 392 k-points) on 16 vCPUs (AMD EPYC), summing to 5.5 min.", "r²SCAN relaxation, 4 runs (spin-polarised, 5 steps): from 17 s (14 atoms, 196 k-points) to 36 s (28 atoms, 108 k-points) on 16 vCPUs (AMD EPYC), summing to 94 s.", "r²SCAN single point with band energies, 3 runs (14 atoms, 392 k-points, spin-polarised): from 21 s (bands at 6 k-points) to 70 s (bands at 288 k-points) on 16 vCPUs (AMD EPYC), summing to 2.2 min.", "Together these used 2.5 vCPU-hours."]}}